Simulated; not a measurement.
{"material": "amorphous SiO₂/largely crystalline HfO₂ with an oxide layer of 75% Ga and 25% Sn", "family": "dipole layers between amorphous silica and largely crystalline hafnia", "design": {"dopant": "Ga", "codopant": "Sn", "share": 25}, "added_cations_1e14_per_cm2": {"Ga": 5.44, "Sn": 1.81}, "method": "Learned potentials made this structure. NEP89 quenched the two films, and PET-MAD relaxed them, and then, with every mass set to 25 u, melted the middle of the stack at 5000 K, held it at 3200 K for 4.5 ps, cooled it to 1400 K in 9 ps and then to 100 K, and relaxed it. r²SCAN at 500 eV (PAW, Γ point, dipole correction) then relaxed it for up to 12 steps, towards 0.12 eV/Å. Atoms tagged 0 stayed where the potentials put them, and those tagged 2 moved as one body. The undoped stacks' and crystalline oxides' values were calculated beforehand in the DFT code, with the same PAW files. A threshold shift is the vacuum step of a blank, which is the same stack with a layer of HfO₂, less this stack's.", "check_against_measurements": "This method missed its check: for six elements, differences between mean shifts were 0.32 V off, where 0.25 was allowed and predicting no change gives 0.44. That supports a large change's direction, and not its size. The other quantities are unchecked. No measured shift was compared for Ga. No measured shift was compared for Sn.", "limits": "There is no silicon channel, gate metal or fixed charge, and the layer was put at the interface by hand. The potentials have no explicit long-range electrostatics. PET-MAD's energies favour large dipoles more than r²SCAN's do, so it probably exaggerates differences between layers. The slab's free faces can set its gap. The melt's height is fixed by an assumed volume for each oxide, which the added thickness mostly repeats.", "note": "This is one small glass. Its step scatters from glass to glass by 0.6 to 1.2 V, depending on the layer, so only the mean of many is a prediction. A state's shares are as the DFT code divides it among the atoms, and another division would give other shares.", "zero_of_the_shifts": "The blank only adds HfO₂ to HfO₂, which should shift nothing, yet its vacuum step lies 0.26 ± 0.05 V from that of the stack with no layer, for an unknown cause. So the zero of these shifts is unsure by about that much, and those from the blank were mostly more negative than the measured ones.", "threshold_shift_of_all_cells_V": {"mean": 0.078, "standard_error": 0.067, "cells": 119, "mean_from_the_stack_with_no_layer": 0.344}, "left_out_of_the_mean_because": "the gap was under 0.2 eV", "r2SCAN": {"vacuum_step_hafnia_less_silica_eV": -0.926, "slab_gap_eV": 0.014, "highest_filled_state_shares": {"O": 0.94, "Si": 0.01, "Hf": 0.03, "Ga": 0.0, "Sn": 0.02}, "lowest_empty_state_shares": {"O": 0.68, "Si": 0.03, "Hf": 0.01, "Ga": 0.02, "Sn": 0.27}, "threshold_shift_V": -0.696, "largest_force_left_eV_per_angstrom": 0.624, "dopants": {"Ga": {"effective_coordination_number": 4.48, "oxygen_bond_angstrom": 1.901, "share_of_its_oxygens_on_Si": 0.46, "share_of_its_oxygens_on_Hf": 0.62}, "Sn": {"effective_coordination_number": 4.47, "oxygen_bond_angstrom": 2.113, "share_of_its_oxygens_on_Si": 0.5, "share_of_its_oxygens_on_Hf": 0.38}}, "Si_O_Si_bridges": 38, "oxygens_on_one_Si": 20, "O_O_bonds": 0}, "structure_from_the_learned_potentials": {"cell_angstrom": [10.5, 10.5, 29.0], "elements": "O Si O Si O O O Si Si Si Si O O O O O O O Si O O O O O O O O Si Si O O O Si Si Si Si O O O O O Si O Si Si O O Si O O O Si Si Si O O Si O O O O O O O O O O Si Si O O Si O O O O Hf O Hf O Hf O O O O O O O Hf O O O O Hf O Hf Hf Hf Hf Hf O O O O O O O O Hf Hf O O O O O O O O Hf Hf O O Hf O Hf O O Hf O Hf O Hf O O Hf O Hf O Hf Hf O Hf O O Ga O O O Ga O Ga O Sn O Sn Ga O Ga O O O Ga O O O", "tags": "111000110111011110001100110111010010110011110001111000000001000001000001122112111111121221121221221122221211112111222112122222222112112122121122111111111111111111111", "positions_angstrom": [[7.39, 5.522, 14.876], [2.926, 3.084, 14.948], [6.966, 2.385, 10.418], [8.991, 2.382, 6.583], [5.299, 9.043, 7.482], [9.316, 6.219, 5.497], [0.458, 1.88, 10.809], [1.266, 9.697, 18.849], [4.609, 7.704, 8.065], [3.428, 5.936, 13.785], [7.23, 2.347, 12.054], [3.016, 1.63, 10.971], [9.418, 9.768, 7.844], [8.768, 1.875, 12.262], [7.197, 5.676, 10.197], [2.025, 6.718, 10.339], [4.151, 5.231, 9.884], [3.86, 3.095, 8.37], [1.38, 1.75, 6.942], [6.755, 5.609, 5.489], [2.938, 4.395, 13.891], [4.459, 7.672, 9.74], [10.026, 8.776, 5.496], [5.055, 3.831, 6.23], [6.974, 2.829, 15.257], [8.844, 0.643, 9.985], [8.08, 2.36, 7.937], [3.605, 6.54, 10.651], [0.401, 6.92, 10.605], [2.204, 9.802, 12.774], [10.437, 7.407, 7.694], [9.211, 3.762, 14.847], [5.292, 5.45, 6.163], [2.692, 6.386, 6.514], [1.829, 2.186, 10.024], [8.342, 5.941, 9.122], [3.991, 6.305, 12.221], [9.866, 5.86, 9.885], [0.071, 2.704, 6.855], [8.96, 0.892, 5.878], [1.959, 3.814, 9.844], [9.743, 0.971, 11.327], [0.252, 7.065, 12.182], [2.659, 0.147, 14.09], [9.948, 10.167, 6.346], [8.339, 5.241, 7.682], [8.464, 3.611, 5.664], [7.644, 1.45, 9.248], [2.076, 9.712, 15.322], [10.131, 10.183, 12.188], [0.68, 10.03, 17.401], [4.161, 2.634, 6.848], [5.199, 0.071, 7.997], [8.218, 5.172, 6.063], [0.951, 0.298, 6.344], [2.693, 2.35, 6.176], [10.4, 7.28, 6.064], [2.547, 5.174, 7.607], [3.906, 0.121, 8.975], [0.01, 8.416, 10.002], [8.208, 7.57, 8.963], [5.4, 6.366, 7.53], [3.919, 6.022, 5.48], [6.625, 0.3, 8.704], [1.715, 1.569, 8.505], [7.219, 3.826, 12.798], [4.995, 1.237, 6.871], [9.597, 8.398, 8.694], [3.162, 4.442, 8.935], [3.12, 7.67, 7.408], [1.366, 6.71, 5.662], [7.694, 4.002, 14.337], [6.706, 10.146, 15.532], [1.707, 9.847, 23.516], [1.708, 6.35, 23.52], [5.348, 8.158, 14.241], [4.27, 4.921, 19.33], [1.705, 2.847, 23.517], [6.466, 9.874, 17.394], [2.355, 4.549, 18.665], [4.1, 1.008, 19.383], [3.145, 6.764, 19.07], [1.757, 3.27, 16.048], [8.185, 6.245, 18.871], [9.899, 7.371, 17.233], [4.112, 4.6, 21.507], [5.112, 9.613, 11.726], [9.361, 4.605, 21.506], [2.858, 8.098, 23.092], [5.331, 9.748, 19.799], [10.495, 6.117, 19.913], [9.365, 8.097, 21.507], [7.665, 9.098, 13.005], [2.854, 1.098, 23.089], [6.633, 1.1, 21.703], [8.476, 5.868, 16.834], [0.272, 9.848, 21.987], [5.522, 6.349, 21.991], [1.337, 6.332, 18.24], [3.65, 8.365, 15.594], [9.358, 1.104, 21.504], [1.387, 4.6, 21.702], [9.398, 9.852, 23.455], [9.396, 2.852, 23.457], [7.997, 2.72, 19.801], [9.4, 6.349, 23.462], [2.438, 1.677, 18.642], [6.197, 1.391, 12.807], [9.269, 7.894, 19.251], [9.083, 4.349, 19.389], [6.637, 4.601, 21.701], [10.37, 4.798, 17.709], [5.227, 4.54, 17.69], [9.326, 0.62, 14.947], [4.108, 1.099, 21.507], [6.959, 6.349, 23.52], [4.149, 9.85, 23.464], [4.38, 6.143, 15.131], [8.859, 2.09, 16.03], [8.104, 1.1, 23.088], [5.403, 6.49, 19.941], [4.149, 6.347, 23.46], [8.108, 8.098, 23.091], [1.392, 8.099, 21.701], [2.854, 4.597, 23.091], [6.956, 2.851, 23.518], [6.639, 8.098, 21.703], [5.518, 2.85, 21.99], [6.958, 9.848, 23.517], [8.991, 1.148, 19.214], [2.825, 9.72, 19.302], [5.52, 9.848, 21.992], [7.593, 1.288, 17.507], [4.716, 8.673, 17.261], [0.269, 2.85, 21.988], [10.041, 1.907, 17.635], [8.106, 4.6, 23.09], [1.383, 1.099, 21.7], [1.246, 3.031, 17.944], [0.271, 6.35, 21.991], [4.937, 2.861, 19.824], [5.868, 2.839, 16.992], [4.114, 8.105, 21.51], [4.146, 2.849, 23.459], [1.146, 8.31, 13.166], [7.131, 7.382, 16.645], [2.01, 7.461, 16.641], [8.17, 9.572, 18.79], [0.582, 8.662, 16.194], [2.444, 7.217, 14.022], [9.191, 9.798, 13.731], [10.33, 8.504, 14.504], [5.979, 10.04, 13.596], [0.825, 8.147, 19.113], [6.764, 7.498, 11.332], [6.132, 6.853, 15.222], [4.344, 2.873, 15.682], [4.047, 0.19, 10.794], [4.191, 10.287, 14.532], [7.914, 4.034, 17.449], [5.146, 0.992, 17.671], [4.238, 8.188, 19.479], [0.09, 2.952, 19.838], [0.136, 10.318, 19.877], [2.483, 1.745, 14.071]]}, "structure_after_r2SCAN": {"cell_angstrom": [10.5, 10.5, 29.0], "elements": "O Si O Si O O O Si Si Si Si O O O O O O O Si O O O O O O O O Si Si O O O Si Si Si Si O O O O O Si O Si Si O O Si O O O Si Si Si O O Si O O O O O O O O O O Si Si O O Si O O O O Hf O Hf O Hf O O O O O O O Hf O O O O Hf O Hf Hf Hf Hf Hf O O O O O O O O Hf Hf O O O O O O O O Hf Hf O O Hf O Hf O O Hf O Hf O Hf O O Hf O Hf O Hf Hf O Hf O O Ga O O O Ga O Ga O Sn O Sn Ga O Ga O O O Ga O O O", "tags": "111000110111011110001100110111010010110011110001111000000001000001000001122112111111121221121221221122221211112111222112122222222112112122121122111111111111111111111", "positions_angstrom": [[7.094, 5.71, 14.581], [2.56, 3.375, 14.61], [6.971, 2.436, 10.312], [8.991, 2.382, 6.583], [5.299, 9.043, 7.482], [9.316, 6.219, 5.497], [0.527, 1.865, 10.841], [0.935, 10.184, 18.389], [4.609, 7.704, 8.065], [3.205, 6.184, 13.551], [7.183, 2.396, 11.931], [3.161, 1.811, 10.849], [9.418, 9.768, 7.844], [8.718, 1.883, 12.202], [7.123, 5.826, 10.226], [2.02, 6.704, 10.287], [4.166, 5.239, 9.862], [3.86, 3.095, 8.37], [1.38, 1.75, 6.942], [6.755, 5.609, 5.489], [2.64, 4.681, 13.567], [4.476, 7.701, 9.729], [10.026, 8.776, 5.496], [5.055, 3.831, 6.23], [6.437, 3.09, 15.087], [8.855, 0.66, 9.96], [8.08, 2.36, 7.937], [3.592, 6.548, 10.584], [0.392, 6.896, 10.552], [2.399, 10.068, 12.12], [10.437, 7.407, 7.694], [8.782, 3.603, 14.661], [5.292, 5.45, 6.163], [2.692, 6.386, 6.514], [1.865, 2.246, 9.997], [8.342, 5.941, 9.122], [4.05, 6.451, 12.127], [9.856, 5.825, 9.848], [0.071, 2.704, 6.855], [8.96, 0.892, 5.878], [1.913, 3.871, 9.809], [9.75, 1.022, 11.28], [0.197, 7.108, 12.102], [2.533, 0.442, 13.547], [9.948, 10.167, 6.346], [8.339, 5.241, 7.682], [8.464, 3.611, 5.664], [7.646, 1.449, 9.207], [1.625, 9.874, 14.435], [10.134, 10.175, 12.126], [0.676, 10.489, 16.834], [4.161, 2.634, 6.848], [5.199, 0.071, 7.997], [8.218, 5.172, 6.063], [0.951, 0.298, 6.344], [2.693, 2.35, 6.176], [10.4, 7.28, 6.064], [2.547, 5.174, 7.607], [3.906, 0.121, 8.975], [0.039, 8.417, 9.972], [8.208, 7.57, 8.963], [5.4, 6.366, 7.53], [3.919, 6.022, 5.48], [6.625, 0.3, 8.704], [1.715, 1.569, 8.505], [7.029, 3.877, 12.602], [4.995, 1.237, 6.871], [9.597, 8.398, 8.694], [3.162, 4.442, 8.935], [3.12, 7.67, 7.408], [1.366, 6.71, 5.662], [7.338, 4.13, 14.174], [6.625, 10.625, 15.346], [1.352, 10.339, 23.041], [1.353, 6.841, 23.045], [5.088, 8.395, 14.084], [3.795, 5.409, 18.849], [1.351, 3.339, 23.042], [6.006, 10.291, 17.264], [1.947, 4.935, 18.023], [3.598, 1.45, 18.911], [2.642, 7.181, 18.763], [1.249, 3.508, 15.53], [7.822, 6.729, 18.536], [9.499, 7.823, 16.85], [3.757, 5.092, 21.032], [5.2, 9.582, 11.515], [9.007, 5.097, 21.03], [2.503, 8.59, 22.617], [4.99, 10.238, 19.299], [10.143, 6.592, 19.452], [9.011, 8.589, 21.032], [7.418, 9.075, 12.686], [2.5, 1.59, 22.614], [6.278, 1.592, 21.228], [8.118, 6.274, 16.493], [-0.083, 10.339, 21.512], [5.168, 6.841, 21.516], [0.912, 6.744, 17.818], [3.288, 8.649, 15.266], [9.004, 1.596, 21.029], [1.032, 5.092, 21.227], [9.044, 10.343, 22.98], [9.042, 3.344, 22.981], [7.553, 3.227, 19.478], [9.045, 6.841, 22.987], [1.904, 2.07, 18.209], [6.145, 1.414, 12.655], [8.911, 8.374, 18.863], [8.628, 4.829, 19.013], [6.282, 5.093, 21.226], [9.895, 5.208, 17.267], [4.836, 5.209, 17.189], [9.166, 0.424, 14.774], [3.754, 1.591, 21.031], [6.604, 6.841, 23.044], [3.794, 10.342, 22.989], [3.997, 6.433, 14.975], [8.202, 1.871, 15.627], [7.749, 1.592, 22.613], [4.982, 6.98, 19.428], [3.794, 6.839, 22.985], [7.754, 8.59, 22.616], [1.037, 8.591, 21.226], [2.5, 5.089, 22.616], [6.601, 3.343, 23.043], [6.284, 8.59, 21.227], [5.164, 3.342, 21.515], [6.603, 10.34, 23.042], [8.581, 1.641, 18.899], [2.462, 10.15, 18.958], [5.165, 10.34, 21.516], [7.032, 1.709, 17.39], [4.313, 9.005, 16.969], [-0.086, 3.342, 21.512], [9.5, 2.201, 17.144], [7.752, 5.092, 22.615], [1.028, 1.59, 21.225], [0.708, 3.405, 17.425], [-0.084, 6.842, 21.516], [4.538, 3.342, 19.084], [5.437, 3.318, 16.894], [3.759, 8.597, 21.034], [3.791, 3.341, 22.984], [0.951, 8.609, 12.892], [6.774, 7.725, 16.301], [1.642, 7.857, 16.224], [7.768, 10.012, 18.426], [0.168, 9.044, 15.832], [2.318, 7.533, 13.614], [8.949, 9.7, 13.497], [10.03, 8.403, 14.207], [5.813, 10.184, 13.538], [0.439, 8.648, 18.61], [6.507, 7.994, 11.136], [5.755, 6.988, 15.045], [3.878, 3.328, 15.532], [3.767, 0.096, 10.778], [3.951, 10.57, 14.289], [7.328, 4.552, 17.223], [4.628, 1.346, 17.213], [3.826, 8.62, 18.997], [-0.378, 3.371, 19.337], [-0.243, 10.801, 19.36], [2.318, 2.024, 13.668]]}, "run_times": ["melt and quench of 2 cells with the learned potential PET-MAD, 64 runs (165 atoms): 4,170 to 7,216 s each on 4 vCPUs (AMD EPYC).", "r²SCAN relaxation, 128 runs (165 atoms): 129 to 1,462 s each on 16 vCPUs (AMD EPYC, Intel Xeon).", "HSE06 single point, 4 runs (165 atoms): 573 to 1,313 s each on 16 vCPUs (AMD EPYC, Intel Xeon)."]}